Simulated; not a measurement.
{"formula": "LaTiTaGe2", "space_group": "I-4m2", "property": "orbital make-up of the electronic states", "method": {"name": "r²SCAN, with Löwdin's projections of the states", "program": "our DFT code", "known_error": "In our tests on 61 crystals, our DFT code and VASP agreed within 0.05 eV on a centre and 1 point on a share nine times in ten, but another choice of orbitals often changes a share by 10 to 60% of itself, and typically moves a centre by 0.1 eV, or by 0.3 for an early metal's d and 0.7 for a metal's p."}, "notes": ["Our DFT code projects the states on free atoms' orbitals, made orthogonal by Löwdin's method, and our own script averages over energy, so counts and shares are approximate.", "A shell's centre is the mean energy of the middle 80% of its filled states, over all its element's atoms, and its marks are the means around their 10% and 90% points. Its count includes its share of the bonds, so a formally empty shell has one too.", "Energies are from the Fermi level, and states are counted down to −12 eV, or −17 for La 5d, Ti 3d, Ta 5d, Ge 4s and Ge 4p. A shell may have gaps between its marks, so its centre is a mean and needn't be a level. Weight in a distant band can pull a mark far out, and the centre too.", "Densities of states are of both spins, and are converged to about 5%, except beside narrow peaks and in dips. Those at the Fermi level are averaged over about 0.1 eV, so beside a steep edge they take in its tail.", "The rest of the states lies in shells that aren't named, such as most elements' outer s, or in no orbital, as between the atoms. Most metals' empty p shells aren't projected on, so their neighbours' counts and shares take in part of that weight.", "The d shell of La is wide enough to take in part of the neighbours' states, so its weight in the filled states and at the Fermi level can be too high.", "The f shell of La is empty in the free atom, so its count is mixed in from other states, and its weight in the filled states and at the Fermi level depends much on the projection.", "These states are calculated without spin–orbit coupling, which would split Ta 5d."], "values": {"filled_shells": {"La 5d": {"electrons_per_atom": 2.2, "centre_eV": -2.37, "lower_mark_eV": -7.8, "upper_mark_eV": -0.5}, "La 4f": {"electrons_per_atom": 0.2, "centre_eV": -1.51, "lower_mark_eV": -4.9, "upper_mark_eV": -0.2}, "Ti 3d": {"electrons_per_atom": 2.8, "centre_eV": -1.22, "lower_mark_eV": -4.0, "upper_mark_eV": -0.2}, "Ta 5d": {"electrons_per_atom": 4.1, "centre_eV": -1.65, "lower_mark_eV": -4.8, "upper_mark_eV": -0.3}, "Ge 4s": {"electrons_per_atom": 1.3, "centre_eV": -8.76, "lower_mark_eV": -9.8, "upper_mark_eV": -6.1}, "Ge 4p": {"electrons_per_atom": 3.1, "centre_eV": -2.64, "lower_mark_eV": -5.2, "upper_mark_eV": -1.0}}, "states_at_the_fermi_level_per_eV_per_atom": 0.63, "mean_states_per_eV_per_atom_in_ranges_from_the_fermi_level": {"−1.5 to 0 eV": 0.85, "−0.3 to 0 eV": 0.75, "0 to 0.3 eV": 0.5, "0 to 1.5 eV": 0.49}, "shares_at_the_fermi_level_percent": {"Ti 3d": 37, "Ta 5d": 34, "La 5d": 14, "Ge 4p": 8, "La 4f": 2, "the rest": 4}, "states_at_the_fermi_level_per_eV_per_atom_of_its_element": {"La 5d": 0.43, "La 4f": 0.075, "Ti 3d": 1.17, "Ta 5d": 1.09, "Ge 4s": 0.007, "Ge 4p": 0.13}}, "structure": {"cell": {"a": 4.131, "c": 12.123}, "sites": [["La", "2a", 0, 0, 0], ["Ti", "2c", 0, 0.5, 0.25], ["Ta", "2d", 0, 0.5, 0.75], ["Ge", "4e", 0, 0, 0.3886]], "relaxed_in": "r²SCAN", "starting_structure": "a calculated one from the Alexandria database"}, "ground_state": {"method": "r²SCAN", "program": "our DFT code", "energy_above_hull_meV_per_atom": 68, "magnetic_order": "none"}, "notes_on_the_results": {"notes": ["Within 1.5 eV of the Fermi level the density of states, per eV and atom and averaged over about 0.1 eV, is highest (1.16) at −0.35 eV. It stays above half of that from −2.43 to +0.13 eV, which reaches beyond those 1.5 eV. Within 1.5 eV of the Fermi level it is lowest (0.34) at +0.30 eV."]}, "run_times": {"this_property": ["Our DFT code, r²SCAN single point with density of states (5 atoms, 9×9×9 k-mesh, 17×17×17 k-mesh for the density of states): 24 s on 16 vCPUs (AMD EPYC)."]}}